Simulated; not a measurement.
{"formula": "LiSrGaF6", "space_group": "P-31c", "property": "band gap", "method": {"name": "HSE06, without phonons or spin–orbit coupling, but for the values that name the coupling", "program": "dft"}, "notes": ["HSE06's band edges were sought on its k-mesh, at points where the ground state's bands lie at or near their edges, and where its own levels pointed to a narrower gap. So a place that symmetry doesn't fix is usually taken from those bands, and is only rough.", "Coordinates of k are in the reciprocal axes of the conventional cell."], "structure": {"cell": {"a": 5.137, "c": 10.405}, "sites": [["Li", "2c", "1/3", "2/3", 0.25], ["Sr", "2b", 0, 0, 0], ["Ga", "2d", "2/3", "1/3", 0.25], ["F", "12i", 0.0176, 0.3786, 0.6462]], "relaxed_in": "r²SCAN", "starting_structure": "a calculated one from the Materials Project"}, "values": {"band_gap_eV": 8.95, "gap_type": "indirect", "valence_top_at": "near k = (0.25, 0, 0)", "conduction_bottom_at": "Γ", "least_direct_gap_eV": 9.0, "least_direct_gap_at": "Γ", "band_gap_with_spin_orbit_eV": 8.95}, "ground_state": {"method": "r²SCAN", "program": "dft", "energy_above_hull_meV_per_atom": 0, "band_gap_eV": 7.5, "magnetic_order": "none"}, "notes_on_the_results": {"notes": ["Spin–orbit coupling doesn't change the gap in r²SCAN on this structure, and so is taken not to change HSE06's."], "on_the_method": {"known_error": "In our tests on 19 halides to which it gave over 6 eV, HSE06 was 2 eV narrower than the measured gap on average."}}, "run_times": {"this_property": ["HSE06 single point (18 atoms, 32 k-points): 8 s on 16 vCPUs (AMD EPYC).", "r²SCAN+SOC single point with band energies (18 atoms, 48 k-points, with a search for the band edges over many further k-points): 10 s on 16 vCPUs (AMD EPYC).", "Together these used 4.8 vCPU-minutes.", "Of these, the runs added for a study of the band edges with spin–orbit coupling (methods run: r²SCAN+SOC) used 2.7 vCPU-minutes.", "A calculation may also rest on runs that weren't added for it."]}}